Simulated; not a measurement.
{"formula": "Y4Al2O9", "space_group": "P2_1/c", "property": "surface energy and band edges", "of": {"face": "(0 0 1)", "termination": "O, with O at 0.20 Å and Y at 0.45 Å beneath it as cut"}, "method": {"name": "r²SCAN on a slab, with HSE06 for the band edges that are marked so", "program": "dft", "known_error": "In our tests on ten faces, ionisation energies were on average 0.4 eV off in HSE06 and 0.8 in r²SCAN, and up to 1.1 and 1.7 too low (MgO), and seven faces' affinities 0.3 and 0.4 eV off on average, and up to 0.9 and 1.2; the surface energy is untested."}, "notes": ["The band edges are the crystal's own, and leave out the face's states in the gap.", "The cut breaks 7.8 Y–O (2.28 to 2.35 Å) and 5.2 Al–O (1.74 to 1.75 Å) bonds per nm², for the two new faces together.", "The slab is bare and stoichiometric. A learned potential (PET-OMat) chose its cut and starting positions, from which r²SCAN relaxed it, with its middle held. A reconstruction may have been missed.", "The remaining notes are on the crystal's structure and ground state.", "The gap in r²SCAN is typically 20 to 30% too narrow, by our tests."], "values": {"surface_energy_J_per_m2": 1.75, "ionisation_energy_eV": 6.43, "electron_affinity_eV": 1.39, "ionisation_energy_hse06_eV": 7.18, "electron_affinity_hse06_eV": 1.14, "gap_at_face_eV": 2.66, "filled_surface_states_above_valence_top_eV": 1.13, "empty_surface_states_below_conduction_bottom_eV": 1.24, "tensile_surface_stress_averaged_over_directions_N_per_m": 1.2, "outer_atoms_move_out_from_slab_middle_A": {"O": -0.09}}, "structure": {"cell": {"a": 7.373, "b": 10.47, "c": 11.136, "beta": 108.53}, "sites": [["Y", "4e", 0.0232, 0.0956, 0.3064], ["Y", "4e", 0.1624, 0.621, 0.5845], ["Y", "4e", 0.3394, 0.1272, 0.9382], ["Y", "4e", 0.476, 0.6098, 0.2146], ["Al", "4e", 0.217, 0.1798, 0.6277], ["Al", "4e", 0.3459, 0.6777, 0.886], ["O", "4e", 0.0738, 0.2349, 0.4807], ["O", "4e", 0.0777, 0.506, 0.3932], ["O", "4e", 0.2115, 0.0171, 0.653], ["O", "4e", 0.2107, 0.7366, 0.2526], ["O", "4e", 0.2309, 0.2387, 0.2687], ["O", "4e", 0.304, 0.5185, 0.8389], ["O", "4e", 0.3628, 0.731, 0.0378], ["O", "4e", 0.4334, 0.2391, 0.6163], ["O", "4e", 0.436, 0.5074, 0.608]], "relaxed_in": "r²SCAN", "starting_structure": "a measured one from the Crystallography Open Database", "slab": {"atoms": 120, "thickness_A": 21.1, "surface_cell": {"a": 7.37, "b": 10.47, "gamma": 90.0}}}, "ground_state": {"method": "r²SCAN", "program": "dft", "energy_above_hull_meV_per_atom": 20, "magnetic_order": "none"}, "notes_on_the_results": {"notes": ["Another cut of this face gives 1.61 J/m²."]}, "run_times": {"this_property": ["The learned potential PET-OMat, first guess at the structure, which DFT may not use (60 atoms): 13 s on 4 vCPUs (AMD EPYC).", "The learned potential PET-OMat, screening and relaxations of candidate slabs, 4 runs: from 4.5 min (at most 128 atoms, 1 face) to 17 min (at most 200 atoms, 6 faces) on 16 vCPUs (AMD EPYC), summing to 41 min.", "r²SCAN relaxation in a fixed cell, 7 runs (cell with vacuum): from 25 s (60 atoms, 6 k-points, 7 steps) to 2.6 min (300 atoms, 2 k-points, 6 steps) on 16 vCPUs, summing to 12 min.", "r²SCAN relaxation in a fixed cell (60 atoms, 6 k-points, cell with vacuum, 5 steps): 4 s on one H100 GPU.", "r²SCAN single point, 10 runs (cell with vacuum): from 12 s (60 atoms, 6 k-points) to 2.7 min (180 atoms, 6 k-points) on 16 vCPUs, summing to 11 min.", "r²SCAN single point (120 atoms, 6 k-points, cell with vacuum): 4 s on one H100 GPU.", "r²SCAN single point, 2 runs (60 atoms): 34 s (18 k-points) and 89 s (6 k-points, cell with vacuum) on 4 vCPUs.", "r²SCAN single point, 2 runs (60 atoms): 58 s (24 k-points) and 59 s (14 k-points) on 4 vCPUs (Intel Xeon 6975P-C).", "r²SCAN single point with band energies, 5 runs: from 7 s (60 atoms, 12 k-points, bands at 1 k-point) to 5.8 min (300 atoms, 2 k-points, bands at 9 k-points, cell with vacuum) on 16 vCPUs, summing to 21 min.", "r²SCAN single point with band energies (60 atoms, 6 k-points, bands at 1 k-point): 31 s on 4 vCPUs (Intel Xeon).", "HSE06 single point with band energies (60 atoms, 6 k-points, bands at 1 k-point): 2.1 min on 32 vCPUs (Intel Xeon).", "HSE06 single point, 4 runs (cell with vacuum): from 87 s (60 atoms, 4 k-points) to 4.7 min (180 atoms, 2 k-points) on 16 vCPUs, summing to 10 min.", "Together these used 27 vCPU-hours and 8 s of an H100.", "These runs were for 4 cuts of its faces together."]}}